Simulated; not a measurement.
{"formula": "CsYCuBr6", "space_group": "P1", "property": "magnetic ground state among collinear orders", "method": {"name": "r²SCAN+rVV10", "program": "dft", "known_error": "On insulators without a U in our tests, it told rightly whether a magnet has a net moment or is an antiferromagnet in 124 of 135, missed measured ordered moments by 0.4 μB on average, and gave an order to 9 of 22 that really have none. Its competing phases and elements may have used any of our builds. Put on one zero, their energies agreed within 0.13 meV per atom in nine of ten, but about one magnetic run in fifty ended in another state."}, "notes": ["The moments are spins alone, and a site's is that within a sphere whose radius is about 0.4 of its atom's shortest bond.", "A label such as Br1 counts that element's sites, in the structure's order.", "Without a U, the gap in r²SCAN+rVV10 of a compound with moments on an open d shell can be several times too narrow."], "caution": "Some of these results are doubtful; see the notes after them.", "values": {"magnetic_order": "ferromagnetic", "kind_of_order_is_decided_in_this_method": false, "net_moment_μB_per_formula_unit": 1.0, "magnetisation_T": 0.039, "site_moments_μB": {"Cu": 0.5, "Br1": 0.08, "Br2": 0.1, "Br4": 0.1, "Br5": 0.06}, "list_of_orders": [{"order": "spins opposed in none of the Cu–Cu pairs at 6.61 Å, none at 6.67 Å and all at 7.08 Å", "energy_meV_per_magnetic_atom": -0.1}, {"order": "spins opposed in none of the Cu–Cu pairs at 6.61 Å, all at 6.67 Å and none at 7.08 Å", "energy_meV_per_magnetic_atom": 0.0}, {"order": "parallel spins", "energy_meV_per_magnetic_atom": 0}, {"order": "spins opposed in none of the Cu–Cu pairs at 6.61 Å, all at 6.67 Å and all at 7.08 Å", "energy_meV_per_magnetic_atom": 0.2}, {"order": "spins opposed in all of the Cu–Cu pairs at 6.61 Å, all at 6.67 Å and all at 7.08 Å", "energy_meV_per_magnetic_atom": 0.4}]}, "structure": {"cell": {"a": 6.667, "b": 6.612, "c": 7.084, "alpha": 93.57, "beta": 101.37, "gamma": 103.04}, "sites": [["Cs", "1a", 0, 0, 0], ["Y", "1a", 0.4626, 0.5637, 0.5373], ["Cu", "1a", 0.8654, 0.2859, 0.4264], ["Br", "1a", 0.0832, 0.5625, 0.2798], ["Br", "1a", 0.1886, 0.1837, 0.5779], ["Br", "1a", 0.4204, 0.7878, 0.8496], ["Br", "1a", 0.5522, 0.3438, 0.2133], ["Br", "1a", 0.6843, 0.9052, 0.3927], ["Br", "1a", 0.8035, 0.4414, 0.745]], "relaxed_in": "r²SCAN+rVV10", "starting_structure": "a calculated one from the Alexandria database"}, "ground_state": {"method": "r²SCAN+rVV10", "program": "dft", "energy_above_hull_meV_per_atom": 57}, "notes_on_the_results": {"notes": ["By their coarse meshes of k-points, the list's energies can be several meV off.", "The lowest orders that were compared lie within 1 meV per magnetic atom of each other, so in this method the crystal would order only below about 10 K, if at all, unless other pairs of spins couple more strongly.", "The crystal's relaxation moved far from the starting structure.", "The magnetic order is undecided, since the lowest states are too close to rank with confidence. One of them has opposed spins and no net moment, and the values are for another.", "No state is clearly lower than this one, of those found from 13 collinear starts. The list's distances and energies, per Cu, are from rougher runs with fewer k-points, on the structure relaxed from parallel spins. With the full k-points, and relaxed only where that promised a gain, the best other state lies 0.1 meV per Cu lower. That is so slight that parallel spins are shown by convention. In the rougher runs, an opposed order at +0.7 meV per Cu has a gap in r²SCAN+rVV10 that is 0.09 eV wider than parallel spins'. The list leaves out further states, from +0.5 up."]}}